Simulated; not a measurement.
{"formula": "TiPd2Cu", "space_group": "P4/mmm", "property": "orbital make-up of the electronic states", "method": {"name": "r²SCAN, with Löwdin's projections of the states", "program": "our DFT code", "known_error": "In our tests on 61 crystals, our DFT code and VASP agreed within 0.05 eV on a centre and 1 point on a share nine times in ten, but another choice of orbitals often changes a share by 10 to 60% of itself, and typically moves a centre by 0.1 eV, or by 0.3 for an early metal's d and 0.7 for a metal's p."}, "notes": ["Our DFT code projects the states on free atoms' orbitals, made orthogonal by Löwdin's method, and our own script averages over energy, so counts and shares are approximate.", "A shell's centre is the mean energy of the middle 80% of its filled states, over all its element's atoms, and its marks are the means around their 10% and 90% points. Its count includes its share of the bonds, so a formally empty shell has one too.", "Energies are from the Fermi level, and states are counted down to −12 eV, or −17 for Ti 3d. A shell may have gaps between its marks, so its centre is a mean and needn't be a level. Weight in a distant band can pull a mark far out, and the centre too.", "Densities of states are of both spins, and are converged to about 5%, except beside narrow peaks and in dips. Those at the Fermi level are averaged over about 0.1 eV, so beside a steep edge they take in its tail.", "The rest of the states lies in shells that aren't named, such as most elements' outer s, or in no orbital, as between the atoms. Most metals' empty p shells aren't projected on, so their neighbours' counts and shares take in part of that weight."], "caution": "The crystal's structure or ground state is in some doubt; see the notes after the results.", "structure": {"cell": {"a": 3.223, "c": 5.52}, "sites": [["Ti", "1a", 0, 0, 0], ["Pd", "2h", 0.5, 0.5, 0.2543], ["Cu", "1b", 0, 0, 0.5]], "relaxed_in": "r²SCAN", "starting_structure": "a calculated one from the Alexandria database"}, "values": {"filled_shells": {"Ti 3d": {"electrons_per_atom": 2.7, "centre_eV": -2.76, "lower_mark_eV": -5.2, "upper_mark_eV": -0.5}, "Pd 4d": {"electrons_per_atom": 9.3, "centre_eV": -3.87, "lower_mark_eV": -5.4, "upper_mark_eV": -2.0}, "Cu 3d": {"electrons_per_atom": 9.8, "centre_eV": -2.76, "lower_mark_eV": -4.5, "upper_mark_eV": -1.8}}, "states_at_the_fermi_level_per_eV_per_atom": 0.44, "mean_states_per_eV_per_atom_in_ranges_from_the_fermi_level": {"−1.5 to 0 eV": 0.45, "−0.3 to 0 eV": 0.38, "0 to 0.3 eV": 0.62, "0 to 1.5 eV": 1.08}, "shares_at_the_fermi_level_percent": {"Ti 3d": 52, "Pd 4d": 17, "Cu 3d": 3, "the rest": 29}, "states_at_the_fermi_level_per_eV_per_atom_of_its_element": {"Ti 3d": 0.91, "Pd 4d": 0.14, "Cu 3d": 0.049}}, "ground_state": {"method": "r²SCAN", "program": "our DFT code", "energy_above_hull_meV_per_atom": 60, "magnetic_order": "none"}, "notes_on_the_results": {"notes": ["Within 1.5 eV of the Fermi level the density of states, per eV and atom and averaged over about 0.1 eV, is highest (1.58) at +0.55 eV. Within 1.5 eV of the Fermi level it is lowest (0.26) at −0.50 eV.", "The remaining notes are on the crystal's structure and ground state.", "The crystal lies 60 meV per atom above another structure of this formula, one from Alexandria in space group I4/mmm."]}, "run_times": {"this_property": ["Our DFT code, r²SCAN single point with density of states (4 atoms, 847 k-points, 4,800-point k-mesh for the density of states): 20 s on 4 vCPUs (Intel Xeon)."]}}